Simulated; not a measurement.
{"formula": "Ca3AgAu2", "space_group": "P4/mmm", "property": "optical response and colour of a metal", "method": {"name": "r²SCAN", "program": "dft", "known_error": "In our tests on 21 metals, its reflectance near 633 nm missed the measured one by 4 percentage points in the median, but by 19 to 28 in copper, TiN and AuAl₂, and in an earlier test by 38 in VN."}, "notes": ["The spectrum is that of independent particles, without local fields or spin–orbit coupling. The free electrons' damping isn't calculated, but taken as 0.1 eV. The transitions between bands are smeared by 0.1 eV, and their lifetimes, which would smooth peaks and dips, are left out.", "A reflectance is a flat surface's at normal incidence, and the colour is that of its mirror reflection in daylight. They and ε are means over polarisations. The film is free-standing and has that mean ε, and the sunlight is AM1.5G. The sphere is far smaller than the wavelength, and a value for a range is a mean over photon energy.", "r²SCAN puts the filled d bands of Au too high, so any transitions from them begin too low, in a true metal by some tenths of an eV.", "The lowest plasmon is taken as the first energy at which ε₁ rises through zero with an ε₂ under 2, or under 5 if that zero is sharp. The strongest peak of energy loss can lie far higher. Over 8 eV ε₁ often grazes zero, so the plasmon can be many eV wide, and another zero could have counted. Its energy hasn't been tested against measurement."], "structure": {"cell": {"a": 3.633, "c": 10.888}, "sites": [["Ca", "1a", 0, 0, 0], ["Ca", "2g", 0, 0, 0.3251], ["Ag", "1d", 0.5, 0.5, 0.5], ["Au", "2h", 0.5, 0.5, 0.1661]], "relaxed_in": "r²SCAN", "starting_structure": "a calculated one from the Alexandria database"}, "values": {"unscreened_plasma_energy_of_free_electrons_eV": 6.22, "least_unscreened_plasma_energy_over_polarisations_eV": 6.14, "polarisation_of_plasmon_and_onset": "none, as they are those of the mean ε", "lowest_plasmon_eV": 10.62, "interband_onset_eV": null, "reflectance_percent": {"450 nm": 48, "550 nm": 52, "633 nm": 53, "650 nm": 55}, "permittivity_at_633_nm": {"ε1": -4.1, "ε2": 6.7}, "interband_ε2": {"0.5 eV": 12, "0.75 eV": 4.5, "1 eV": 3.2, "1.25 eV": 3.4, "1.5 eV": 3.2, "2 eV": 6.5, "3 eV": 5.0, "5 eV": 4.9}, "plasmonic_quality_−ε1/ε2_at_633_nm": 0.61, "colour_CIELAB": {"L*": 77, "a*": -2, "b*": 4, "C*": 5}, "sunlight_absorbed_by_an_opaque_piece_percent": 30, "daylight_through_a_10_nm_film_percent": 48, "width_of_hyperbolic_range_eV": 0.0, "absorption_of_a_small_sphere_in_water_um2_per_um3": {"400 to 700 nm": 42, "700 to 1350 nm": 6.8}, "mean_interband_ε2_from_800_to_2500_nm": 4.2}, "ground_state": {"method": "r²SCAN", "program": "dft", "energy_above_hull_meV_per_atom": 35, "magnetic_order": "none"}, "notes_on_the_results": {"notes": ["The free electrons' plasma energy is 6.22 eV (6.3 across c and 6.1 along c). The mean ε₁ first rises through zero at 3.88 eV, but with an ε₂ of 3.1 that is too damped to count as a plasmon. With such a loss a zero counts only if its width is under a fifth of its energy, and this one's width is 1.42 eV. The lowest zero that is sharp, or has little loss, is the plasmon at 10.62 eV.", "Up to 8 eV, the mean ε₂ of the transitions between bands has local peaks of 7.6 at 2.2 eV and 5.0 at 4.9 eV. It is already over 1 at 0.3 eV, the lowest energy that is looked at, so no onset is given. A clear window, in which it stays under 1 just above the plasmon, is looked for only where the plasmon lies under 5 eV.", "At 633 nm, depending on the polarisation, it reflects 55% across c and 49% along c, a contrast of 6 points.", "Between 0.5 and 5 eV, a small sphere of it in water absorbs with its most prominent peak at 3.51 eV, where its cross-section for each volume is 74 μm² per μm³ and ε is −1.3 + 3.6i. The sphere's plasmon needs ε₁ near −3.5 and a small ε₂.", "From 5.57 eV to 5.93 eV, ε₁ is negative for one polarisation and positive for another, and that is the widest of several such stretches. But to count as hyperbolic it has to be larger in size than ε₂ in both, and no such range is 0.05 eV wide. Within that stretch it comes nearest at 5.82 eV, where ε is 0.17 + 3.3i across c and −0.18 + 3.3i along c."]}, "run_times": {"this_property": ["r²SCAN single point with independent-particle optics (6 atoms, 392 k-points, 102 bands, k·p interpolation between the k-points): 87 s on 4 vCPUs (Intel Xeon)."]}}